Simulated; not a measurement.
{"what": "Modifying a surface, as before an etch: added HF, on hydroxylated MgO(111), with 13.1 bridging OH per nm²", "coverage": "2 HF molecules in the cell, which is 2.2 per nm², or 1/6 for each (1×1) cell of the unreconstructed face", "series": "The coverage changes, through 1, 2, 4, 6 and 8 in the cell.", "method": "Plane-wave PAW DFT in our DFT code, with a smooth cutoff centred on 570 eV, a Γ-centred 2×2 mesh, a dipole correction, and Gaussian smearing of 0.02 eV, extrapolated to zero. Slabs and gases were relaxed in r²SCAN+rVV10. RPBE, rev-vdW-DF2 and HSE06 are single points on the r²SCAN+rVV10 structures and lattice, and of those only rev-vdW-DF2 has dispersion. The cell keeps the untreated lattice, so a modified layer can be strained. Energies have no zero-point, thermal or spin–orbit terms, and none is a barrier. Each slab's energy had a search for lower electronic states, spin-polarised ones included (a lighter one in HSE06). Each gas is the lowest of a few shapes, in each functional's own lowest spin, which needn't be the measured ground state.", "starting_surface": "Mg₃₆H₂₄O₄₈, over 91.5 Å². The slab was cut from the bulk crystal, with 3 layers of Mg, of which the lowest is held. Both its outer planes are of OH.", "search": "Basin hopping with short anneals, on the learned potentials PET-MAD-XS and PET-MAD-S (1.6), which have no spin, tried 5,209 structures, with the added atoms on the surface, in its bonds and beneath it. From the lowest, 400 more were tried on another learned potential. The lowest structures with other added elements were also tried here, first on a learned potential. The surface's own atoms could move, but none was added or lost. A structure didn't count if a molecule had come off (but for a hydride that hydrogen bonds hold), if two like added atoms had bonded, if one lay among the held atoms, or if it stood over 6 Å above the starting top. DFT calculated 20 of them and relaxed 16, with PET-MAD-S choosing the optimiser's steps. The lowest in this cell needn't be the real surface's form, nor one that it can reach.", "known_errors": "This surface's values haven't been checked against measurements. On elemental metals, r²SCAN+rVV10 overbound 14 measured adatoms by a mean 12% of their bonds (0.41 eV), and RPBE erred by 5%. Against nine measured enthalpies of reactions among main-group gases, the bare electronic energies were off by a mean 2% (0.16 eV) in r²SCAN+rVV10, 8% in RPBE, 5% in rev-vdW-DF2 and 2% in HSE06. Against four of tungsten's fluorides, which also lack spin–orbit coupling, r²SCAN+rVV10 overbound by a mean 7% (0.9 eV). Removal energies haven't been checked against measurements, and aren't etch rates. They can jump by several eV between coverages, with how well the hole heals. Of about 1,600 whose remaining atoms another calculation also reached, a fifth were over 10% lower with the rest in its lowest known form. RPBE's removal energies can be far below the others'. In one test each on Si, TiN and HfO₂, relaxing the slabs in RPBE at its own volume raised them by 1, 5 and 19% (up to 0.65 eV), which closed under a fifth of that difference. A second search, twice as hard and from another seed, ended over 0.05 eV a cell above or below the first in 3 of 78 plain overlayers, and in 33 of 76 rebuilt layers. Those 33 differed by a median 3% of the mean reaction energy (0.04 eV), and four by over 10%. On the same structures and one k-point, VASP differed from our DFT code by a mean 0.7% in both 173 reaction energies (0.01 eV) and 100 removal energies (0.03 eV). Lower structures can still have been missed. A rebuilt layer's shift of levels depends on the structure that its search ended in, which all the methods share. In 76 such layers a second search moved it by a mean 22% (0.24 eV) in r²SCAN+rVV10, and by up to 2 eV, with a change of sign. It moved 78 plain overlayers' shifts by a mean 4%, and seven of those by 0.05 to 0.5 eV.", "lowest_structure_in_r²SCAN+rVV10": "Back bonds broken in the cell: 6 (6 of them to the starting surface's bridging OH, NHₓ or F). Added atoms that lie beneath a neighbour, other than H on N, O or a halogen: 0. Still whole: 0 of the 2 HF. Formed, and still on the surface: 2 H₂O.", "reaction_energies_eV (negative is downhill)": [{"reaction": "HF(g) → HF(surface, split or whole)", "mean_from_the_starting_surface": {"r²SCAN+rVV10": -1.54, "RPBE": -1.29, "rev-vdW-DF2": -1.46, "HSE06": -1.39}, "methods_on_its_sign": "they agree", "mean_from_1_to_2_in_the_cell": {"r²SCAN+rVV10": -1.53, "RPBE": -1.25, "rev-vdW-DF2": -1.44, "HSE06": -1.37}}], "taking_off_an_atom": {"about": "The energy to take one atom of the surface into the gas, alone or with ligands from within 5 Å. PET-MAD-S ranked up to 12 unlike atoms that have enough within that reach, mostly with only their own and the nearest others, and DFT relaxed what the easiest of those left behind. That had no further search, so each value is an upper bound on its reaction's energy in this cell. A lone atom was taken from a modified site. Bonds and moves are net changes, since a like atom can drop into the hole. Only these products were tried.", "from_this_surface": [{"leaves_as": "MgF₂(g)", "its_unpaired_electrons_in_r²SCAN+rVV10": 0, "energy_eV": {"r²SCAN+rVV10": 7.06, "RPBE": 5.18, "rev-vdW-DF2": 6.22, "HSE06": 6.38}, "methods_on_the_sign": "they agree", "bonds_cut": {"Mg–F": 6, "Mg–O": 6}, "net_bonds_gained_by_the_rest": {"Mg–O": 3}, "its_ligands": "It had none of its 2 ligands, and took 2 from other atoms.", "atoms_tried": 4, "largest_move_of_the_rest_Å": 5.75}, {"leaves_as": "H₂O(g)", "its_unpaired_electrons_in_r²SCAN+rVV10": 0, "energy_eV": {"r²SCAN+rVV10": 0.65, "RPBE": 0.26, "rev-vdW-DF2": 0.58, "HSE06": 0.46}, "methods_on_the_sign": "they agree", "its_ligands": "It had 2 of its 2 ligands already.", "atoms_tried": 10, "largest_move_of_the_rest_Å": 1.59}]}, "the_modified_layer": {"about": "All in r²SCAN+rVV10, as means over each group. For the surface's own atoms, two numbers are the values before and after the modification. Bonds are judged by distance. A back bond joins two of the starting surface's atoms, other than H and terminal groups, and counts as broken once it's 25% longer or another atom has gone into it. ICOHP (more negative for a stronger covalent bond, and not a bond energy) and the bond order ICOBI come from our DFT code's own, still provisional projection, and compare only between bonds of the same elements. Bader's charges are left out where their basins are in doubt. Löwdin's depend on the projection, and show only trends. An H on an anion can lie near enough to Mg to count as bonded to it, here and in the removals, which is only a contact.", "added_atoms": [{"atoms": "2 F, bonded to 3 Mg", "height_over_those_Å": 1.06, "Bader_charge_e": -0.92, "Löwdin_charge_e": -0.74, "F–Mg": {"length_Å": 2.018, "ICOHP_eV": -1.18, "ICOBI": 0.09}}, {"atoms": "2 H, bonded to 1 O", "height_over_those_Å": 0.41, "Bader_charge_e": 0.58, "Löwdin_charge_e": 0.41, "H–O": {"length_Å": 0.964, "ICOHP_eV": -9.25, "ICOBI": 0.8}}], "lowest_and_highest_added_atom_over_the_starting_top_Å": [-0.99, 2.08], "mean_distance_to_the_nearest_like_added_atom_Å": {"F": 5.11, "H": 2.7}, "the_surface's_atoms": [{"atoms": "6 Mg, bonded to 1 F of the added atoms", "rise_Å": -0.02, "Bader_charge_e": [1.75, 1.75], "change_of_Löwdin_charge_e": 0.01, "back_bonds_an_atom": {"before": 6.0, "kept": 5.0, "broken": 1.0}, "kept_back_bonds": {"to": "O", "length_Å": [2.067, 2.056], "ICOHP_eV": [-1.42, -1.44], "ICOBI": [0.136, 0.141]}}, {"atoms": "2 lifted O, bonded to 1 H of the added atoms", "rise_Å": 2.38, "Bader_charge_e": [-1.43, -1.22], "change_of_Löwdin_charge_e": 0.33, "back_bonds_an_atom": {"before": 3.0, "kept": 0.0, "broken": 3.0}}], "broken_back_bonds_in_the_cell": 6, "held_by_hydrogen_bonds_alone": {"H₂O": 2}}, "levels_eV": {"about": "The edges are the highest filled and lowest empty levels on the mesh, from the vacuum over the top face. The whole slab's are often states of its untreated back, so the upper half's take only levels with a third or more of their weight above about the starting slab's middle, and can jump by 1 eV or more as a level crosses that share. They are a thin slab's, which may be surface states, and aren't the bulk's ionisation energy or electron affinity.", "edges": {"r²SCAN+rVV10": {"before": {"whole_slab": [-3.83, -0.58], "upper_half": [-3.83, -0.58]}, "after": {"whole_slab": [-5.1, -1.83], "upper_half": [-5.1, -0.96]}}, "HSE06": {"before": {"whole_slab": [-4.51, -0.66], "upper_half": [-4.51, -0.66]}, "after": {"whole_slab": [-5.83, -1.95], "upper_half": [-5.83, -1.04]}}}, "rise_of_the_vacuum_level_over_the_held_atoms'_potential": {"r²SCAN+rVV10": 1.27, "RPBE": 1.23, "rev-vdW-DF2": 1.23, "HSE06": 1.32}}, "other_structures": {"others_that_r²SCAN+rVV10_relaxed_to_within_0.01_to_0.2_eV_a_cell": 6, "some_with_other_sites_or_bonds (which needn't be the next lowest)": [{"r²SCAN+rVV10_energy_above_this_one_eV_a_cell": 1.35, "added_atoms": "1 F bonded to 1 H; 1 F held by hydrogen bonds alone; 1 H bonded to 1 F; 1 H bonded to 1 O. Broken bonds of the surface's own: 0."}]}, "structure": {"about": "Relaxed in r²SCAN+rVV10, in Cartesian Å, and without its 60 deepest atoms.", "cell": [[10.276, 0.0, 0.0], [-5.138, 8.899, 0.0], [0.0, 0.0, 28.0]], "added": ["H 4.13 5.69 12.97", "H -3.58 6.34 12.50", "F 3.45 5.93 9.93", "F -1.72 5.93 9.91"], "others": ["O -2.74 6.81 12.36", "O 4.79 5.69 12.28", "H -2.36 6.40 11.57", "H 4.30 5.85 11.45", "H 5.98 1.48 10.91", "H 3.47 3.02 10.90", "H 0.89 1.43 10.90", "H 3.48 8.83 10.90", "H -1.73 3.04 10.90", "H -1.82 8.74 10.89", "H 0.82 4.49 10.89", "H 0.79 7.38 10.89", "H 5.91 4.51 10.88", "H -4.12 7.43 10.86", "O 5.99 1.48 9.95", "O -1.72 8.86 9.95", "O 0.85 1.48 9.94", "O 3.42 8.87 9.94", "O 3.43 3.00 9.94", "O -1.71 2.99 9.94", "O 0.85 4.47 9.94", "O 0.85 7.39 9.94", "O 5.99 4.47 9.93", "O 5.99 7.39 9.91", "Mg 4.27 1.47 8.91", "Mg 9.41 1.48 8.91", "Mg 1.71 8.90 8.90", "Mg 1.71 2.96 8.90", "Mg 6.84 2.97 8.90", "Mg -3.43 8.89 8.87", "Mg 1.71 5.93 8.87", "Mg -0.85 4.45 8.87", "Mg 4.29 7.42 8.86", "Mg -0.85 7.42 8.86", "Mg 4.29 4.44 8.85", "Mg 6.84 5.93 8.85", "O 7.71 1.48 7.67", "O 2.57 7.41 7.67", "O 2.57 4.45 7.67", "O 2.57 1.48 7.67", "O 0.00 8.90 7.67", "O 0.00 2.96 7.67", "O -2.57 4.45 7.66", "O 0.00 5.93 7.66", "O 5.14 2.96 7.66", "O 5.13 8.90 7.65", "O 5.13 5.93 7.65", "O -2.57 7.41 7.65"]}, "run_times": ["r²SCAN+rVV10 relaxation of the starting surface in our DFT code, with other functionals' single points (108 atoms): 1,101 s on 16 vCPUs (Intel Xeon).", "r²SCAN+rVV10 relaxations of a gas in our DFT code, with other functionals' single points, 3 runs (2 to 3 atoms): 746 to 1,851 s each on 8 vCPUs (AMD EPYC, Intel Xeon).", "relaxations with the treatment undone, on the learned potential PET-MAD-S (1.6): 78 s on 16 vCPUs (Intel Xeon).", "HSE06 single points in our DFT code, from r²SCAN+rVV10's states (108 atoms): 706 s on 32 vCPUs (AMD EPYC 9755).", "basin hopping on the learned potentials PET-MAD-XS and PET-MAD-S (1.6), 2 runs (112 atoms): 1,394 to 1,542 s each on 16 vCPUs (AMD EPYC).", "random changes to structures, with no calculation, 2 runs: 9 to 10 s each on 4 vCPUs (AMD EPYC).", "relaxations with a learned potential, and not DFT, 3 runs (112 atoms): 2 to 55 s each on one shared H100.", "r²SCAN+rVV10 relaxations of a coverage's candidates in our DFT code, with other functionals' single points (112 atoms): 2,306 s on 16 vCPUs (Intel Xeon).", "r²SCAN+rVV10 relaxations of the surfaces that products leave behind, in our DFT code, with other functionals' single points (109 atoms): 1,654 s on 16 vCPUs (Intel Xeon).", "HSE06 single points in our DFT code, from r²SCAN+rVV10's states (112 atoms): 57 s on one H100."]}